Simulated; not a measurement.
{"formula": "Ag2MgCl5", "space_group": "C2/m", "property": "Bader charges", "method": {"name": "r²SCAN+rVV10, with Bader's analysis of the density", "program": "our DFT code", "known_error": "In our tests on over 100 crystals, our DFT code's and VASP's mean charges of an element differed by 0.01 e in the median, and by about 0.3 e at most, in perchlorates, where our DFT code's match a calculation with all the electrons."}, "notes": ["Sites are numbered by element in the order of the structure's list, and are given only where an element's atoms differ by 0.05 e or more.", "A Bader charge is not an oxidation state: in a salt it's usually smaller, and in an alloy it also counts how the atoms share the space.", "Our own script averages the atoms' charges, and gives any maximum of the density on a bond between two like atoms of a non-metal or metalloid to those atoms.", "Electrons between the atoms, as in an electride, count as an atom's unless the density has a maximum there."], "caution": "The crystal's structure or ground state is in some doubt; see the notes after the results.", "structure": {"cell": {"a": 9.634, "b": 8.669, "c": 5.042, "beta": 118.18}, "sites": [["Ag", "4e", 0.25, 0.25, 0], ["Mg", "2c", 0, 0, 0.5], ["Cl", "2a", 0, 0, 0], ["Cl", "4h", 0, 0.2829, 0.5], ["Cl", "4i", 0.2913, 0, 0.797]], "relaxed_in": "r²SCAN+rVV10", "starting_structure": "a calculated one from the Alexandria database"}, "values": {"mean_charges_e": {"Ag": 0.74, "Mg": 1.74, "Cl": -0.65}, "charges_of_unlike_sites_e": {"Cl1": -0.83, "Cl2": -0.62, "Cl3": -0.58}, "mean_basin_volumes_Å3": {"Ag": 20.0, "Mg": 5.3, "Cl": 28.0}}, "ground_state": {"method": "r²SCAN+rVV10", "program": "our DFT code", "energy_above_hull_meV_per_atom": 70, "magnetic_order": "none"}, "notes_on_the_results": {"notes": ["The remaining notes are on the crystal's structure and ground state.", "The crystal's relaxation began in space group Cm with 8 atoms in the primitive cell, and ended within 0.03 Å of the higher symmetry of space group C2/m.", "By the formula's charges, there are holes on its Ag or its anions, which r²SCAN+rVV10 may spread too far. So the real crystal may have moments or a gap, as most other salts with such holes do in our calculations."]}, "run_times": {"this_property": ["Our DFT code, r²SCAN+rVV10 single point with Bader charges (8 atoms, 500 k-points): 31 s on 16 vCPUs (Intel Xeon)."]}}